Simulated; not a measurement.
{"film": "amorphous In–Ga–Zn oxide (In:Ga:Zn = 10:1:1)", "defect": "one F in place of an O", "series": "F atoms in place of O in amorphous In–Ga–Zn oxide (In:Ga:Zn = 10:1:1), from site to site", "method": "Plane-wave PAW DFT in our DFT code, at the one k-point (¼, ¼, ¼) and at the film's own fixed lattice. r²SCAN found the structures, with the middle of a smooth cutoff at 330 eV in the searches and then at 540 eV. HSE06, DD-PBE0 and HISS are single points at those structures, at 510 eV. DD-PBE0 has 1/ε∞ = 0.25 of exact exchange, by the film's calculated ε∞, and HISS is a double range-separated hybrid. An even number of electrons was relaxed without spin, and then tested for a lower magnetic state in r²SCAN, but not in the hybrids. \"HSE06, relaxed\" is no single point, but has each structure converged again in HSE06. At each charge DFT relaxed starting structures about the site. Where a first round of those gave a form of the wanted sort, with an even number of electrons, a learned potential proposed more. The lowest form of that sort was taken, which needn't be the lowest in the cell. Where hops were searched, it then settled, step by step, into any lower minimum that it reaches with its charge kept, either over less than 0.2 eV or, if that minimum is no hop away, by a way no higher than its lowest hop. The film wasn't annealed about it. At +1 it's the ion F⁻ at the chosen O's site, or within 2.5 Å of it. At −1, r²SCAN searched for a form that traps two further electrons on metals, of which one lies within 4.2 Å of that site or of the ion. Where there is none, or the level (+1/−1) lies over the conduction edge, it's a shallow donor as far as this search shows, and any such trap is at most metastable. Its starts had the ion at or beside its site, so that form and level are for an ion that has had no time to diffuse away. Parting into a neutral vacancy and a distant ion is often lower, and is estimated apart, where both were calculated. That adds the vacancy's formation energy to that of the added ion that is its cell's lowest in r²SCAN, with no interaction or barrier. Charge 0 wasn't searched, since all three traps of one electron that we tested gave it to the band in a larger cell. A formation energy has the Fermi level at the same method's conduction edge, counts F from ½F₂ and O from ½O₂ at rest, and has Kumagai and Oba's correction for a charge's images. A level (q/q′) is the Fermi level at which those charges' lowest forms tie. Unless they say otherwise, levels are counted from the same method's conduction edge in the perfect cell, with its atoms at rest, so a positive one is in the band. The valence edge is that cell's highest filled level, and a level under it means that the holes would rather be in the band. Two charges' forms may lie at different places, and what is calculated from both then includes the energy of that move. The edges are from a 2×2×2 mesh through Γ. Electrons that spread over more than a quarter of the atoms are the band's, and give no value. Atoms' charges and spins, lengths and harmonic wavenumbers are r²SCAN's, the last with all but the defect's own atoms held. A free energy adds the ideal gases, those atoms' modes and an O₂'s spin states, less the chosen O's three modes for each O of the film that those atoms include or replace, and no other change in the film's vibrations or edges. To see whether the glass itself had relaxed, each of r²SCAN's forms was undone and relaxed, which can miss a gain. A form one hop away wasn't, and may include one. It's the end of a hop that was recorded, and others may end lower. In, Ga and Zn count as bonded to O, F or N within 2.65, 2.35 and 2.5 Å, and to Cl within 0.35 more. Two anions are bonded within 2.1 Å, or 2.3 with Cl. A metal's count of O leaves out an added O₂. Its bond to O is broken or made if it passes that length by 0.15 Å on both sides. Coordinates are in Å from the middle of the defect's anions, or from the O that has most of a lone hole, as are a form's distances to the chosen site and to other forms. The film's change leaves out any atom that is added or taken out, with its bonds.", "film's_making": "The film is modelled by 7 cubic, periodic and stoichiometric cells of 177 atoms, with no surface and no hydrogen of their own. A learned potential cooled each from a melt, at 30 K/ps from 1,900 to 700 K, at no pressure. Most compositions were cooled more slowly, but those like this one then tend to crystallise. 1 more of this film's cells was dropped for beginning to crystallise. r²SCAN relaxed the cells to zero pressure, though a cube keeps a shear stress of about 1 GPa, and aged them: it put a vacancy (neutral, and +2) or a proton at each O, or a hydride beside each metal atom, relaxed, undid that and relaxed again, and kept any form that was over 0.04 eV lower with no O–O or metal–metal bond. A wider search can still find lower ones. A sputtered or ALD film isn't made so, and its structure may differ.", "known_errors": "At 30 sites of ten such defects in three compositions, r²SCAN's search was repeated with up to twice the starts and other random shakes. Of their 55 forms, 51 kept their energy within 0.05 eV. The other four differed by 0.3 to 0.5 eV (20 to 35% of r²SCAN's mean gap), two each way, so a search can miss a lower form. The two that fell were among the five traps beside F or Cl, so the level (+1/−1) may well be too high, there by 0.15 eV. In cells four times as large, relaxed again in r²SCAN at the lower cutoff and with no new search, 55 formation energies moved by 0.13 eV, and 39 levels by 0.12 (root mean squares; both about 9% of that gap). Those of charged added O, of two holes and of two trapped electrons moved by up to 0.5. At the same structures, 16 r²SCAN levels differed in VASP by 0.04 eV, and 47 formation energies by 0.08 (root mean squares; 3 and 6% of that gap). From each method's conduction edge, 27 two-electron levels of added O, and of N, F or Cl in an O's place, lay on average 0.60 eV higher in r²SCAN than in the RPA with G₀W₀'s edge, and 0.42 higher in HSE06 (20 and 14% of G₀W₀'s gap). DD-PBE0's and HISS's differed from the RPA's by 2 and 4% of it (root mean squares).", "lab_check": "No energy or level of this defect in an amorphous film was compared with a measurement, so those and their trends with composition are unchecked. In crystals, the enthalpies of making ZnF₂ and GaF₃ from their metals' oxides and F₂, with O₂ given off, were compared with measured ones, at 298 K and with r²SCAN's harmonic modes. HSE06's were 2.5% off (0.05 eV for each F; a root mean square), within our bar of 0.2 eV, r²SCAN's and DD-PBE0's 3%, and HISS's 6%. In crystalline In₂O₃ and ZnO, r²SCAN's search found no form that traps further electrons. That agrees with measured films of In₂O₃ and (Mg,Zn)O, in which F is a shallow donor, though most of their F gives no carrier. HSE06's gap of amorphous InGaZnO₄ is 21% under measured ones, and DD-PBE0's and HISS's are 8 to 9% over.", "cell": {"atoms": "In60 Ga6 Zn6 O105", "side_Å": 13.34, "film's_density_g/cm³": 6.57}, "site": "cell 1, site 141 (In4), an O that was chosen at random, apart from its cell's others", "that_O_in_the_perfect_film": {"its_metals_(and_how_many_O_each_has)": "In at 2.15 Å (5 O), In at 2.15 Å (5 O), In at 2.21 Å (6 O), In at 2.21 Å (6 O)", "Bader_charge_e": -1.3, "electron's_potential_energy_over_the_mean_at_O_eV": -0.6, "atoms_within_3.5_Å_of_it_xyz": "O 0.00 0.00 0.00; In -0.10 -1.76 -1.23; In 1.39 1.31 -1.00; In -1.67 0.99 1.05; In 0.95 -0.94 1.76; O 1.47 -2.33 0.06; O -0.63 0.24 2.81; O -0.26 2.22 -1.93; O -2.80 0.99 -0.81; O -0.77 2.93 0.81; O -1.75 -0.92 -2.50; O 2.73 -0.10 -1.70; O -2.86 -0.88 1.26; O 2.93 -0.38 1.38; In -3.08 -1.23 -0.84; O -1.72 -2.95 -0.63; O -0.31 -2.61 2.28"}, "cell's_gap_eV": {"r²SCAN": 1.03, "HSE06": 2.08, "DD-PBE0": 2.76, "HISS": 2.98, "HSE06, relaxed": 2.15}, "calculated_static_permittivity_in_the_correction": 14.6, "charges": [{"charge": "+1", "starting_structures": "22", "it_is": "a fluoride ion", "its_anions": [{"atom": "F", "its_metals_(and_how_many_O_each_has)": "In at 2.24 Å (4 O), In at 2.30 Å (5 O), In at 2.33 Å (5 O), In at 2.39 Å (5 O)", "Bader_charge_e": -0.81}], "from_the_chosen_site_Å": 0.19, "film's_change": {"furthest_move": "O by 0.79 Å", "move_over_0.5_Å": "1 O", "bonds_broken": "1 In–O", "bonds_made": "1 In–O"}, "atoms_within_3.5_Å_xyz": "F 0.00 0.00 0.00; In 0.03 -1.85 -1.25; In -1.62 1.10 1.20; In 1.74 1.34 -0.78; In 1.15 -0.92 1.88; O 1.57 -2.22 0.13; O 0.03 2.15 -1.79; O -0.46 0.29 2.79; O 2.71 0.12 0.93; O -2.60 1.07 -0.72; O -1.54 -0.87 -2.41; O -2.73 -0.80 1.32; O -0.62 2.98 0.93; O 2.63 -0.21 -1.86; In -2.93 -1.14 -0.78; O -1.61 -2.90 -0.56; In -1.68 1.28 -2.75; O -0.15 -2.57 2.35", "its_own_atoms'_wavenumbers_cm⁻¹": [333, 268, 253], "formation_energy_eV": {"r²SCAN": -1.04, "HSE06": -0.82, "DD-PBE0": -0.52, "HISS": -0.38, "HSE06, relaxed": -0.78}, "of_which_the_images'_correction_in_r²SCAN_eV": 0.1, "to_add_for_a_free_energy_eV": {"against": "1 bar of F₂ and 0.2 bar of O₂", "100 °C": -0.06}}, {"charge": "−1", "starting_structures": "39, of which 30 shared their charge with a band, or had no bond to hold it", "it_is": "a fluoride ion, with two electrons trapped near it", "its_anions": [{"atom": "F", "its_metals_(and_how_many_O_each_has)": "In at 2.17 Å (4 O), In at 2.28 Å (5 O), In at 2.32 Å (5 O), In at 2.37 Å (4 O)", "Bader_charge_e": -0.82}], "trapped_electrons": {"of_the_highest_filled_level": "In with 5 O has 15% (and gains 0.52 e), In with 4 O has 11% (and gains 0.33 e)", "closest_of_those_metals": "In–In at 3.37 Å, against 3.77 in the perfect film"}, "from_the_chosen_site_Å": 0.21, "film's_change": {"furthest_move": "O by 2.27 Å", "move_over_0.5_Å": "4 O", "bonds_broken": "5 In–O", "bonds_made": "4 In–O"}, "atoms_within_3.5_Å_xyz": "F 0.00 0.00 0.00; In -0.05 -1.76 -1.28; In -1.60 1.20 1.11; In 1.07 -0.89 1.85; In 1.27 1.71 -1.04; O 1.50 -2.15 0.07; O -0.16 2.63 0.35; O -0.47 0.40 2.76; O -2.62 1.00 -0.77; O 2.52 0.12 -1.65; O -1.62 -0.82 -2.47; O -2.77 -0.70 1.35; O -1.69 -2.73 -0.53; In -3.03 -1.08 -0.79; O 3.00 -0.22 1.42; O -0.27 -2.47 2.31; In -1.62 1.38 -2.76", "its_own_atoms'_wavenumbers_cm⁻¹": [400, 261, 224], "trapped_electrons'_Kohn–Sham_level_from_the_conduction_edge_eV": {"r²SCAN": 0.0, "HSE06": -0.4, "DD-PBE0": -1.02, "HISS": -0.79, "HSE06, relaxed": -0.56}, "formation_energy_eV": {"r²SCAN": 3.08, "HSE06": 3.01, "DD-PBE0": 2.73, "HISS": 3.07, "HSE06, relaxed": 2.95}, "of_which_the_images'_correction_in_r²SCAN_eV": 0.03, "to_add_for_a_free_energy_eV": {"against": "1 bar of F₂ and 0.2 bar of O₂", "100 °C": -0.06}}], "between_the_charges'_forms_in_r²SCAN_Å": {"+1 and −1": 0.2}, "levels_from_the_conduction_edge_eV": {"(+1/−1)": {"r²SCAN": 2.06, "HSE06": 1.92, "DD-PBE0": 1.63, "HISS": 1.73, "HSE06, relaxed": 1.87}}, "stablest_of_these_charges_at_the_conduction_edge,_before_any_hop": {"r²SCAN": "+1", "HSE06": "+1", "DD-PBE0": "+1", "HISS": "+1", "HSE06, relaxed": "+1"}, "those_methods_agree_on_it": true, "formation_energy_of_this_site's_bare_vacancy,_before_any_settling_elsewhere,_by_charge_eV": {"+2": {"r²SCAN": 3.92, "HSE06": 4.04, "DD-PBE0": 4.66, "HISS": 5.2, "HSE06, relaxed": 4.09}, "0": {"r²SCAN": 4.02, "HSE06": 3.74, "DD-PBE0": 3.76, "HISS": 4.21, "HSE06, relaxed": 3.73}}, "energy_of_filling_it_from_½F₂,_with_electrons_at_the_conduction_edge_eV": {"from charge 0 to +1": {"r²SCAN": -5.06, "HSE06": -4.56, "DD-PBE0": -4.28, "HISS": -4.59, "HSE06, relaxed": -4.51}, "from charge +2 to +1": {"r²SCAN": -4.96, "HSE06": -4.86, "DD-PBE0": -5.18, "HISS": -5.58, "HSE06, relaxed": -4.87}}, "if_it_parts_into_that_vacancy_and_a_distant_ion": {"added_ions_compared_in_this_cell": 2, "formation_energy_of_the_lowest_at_−1_eV": {"r²SCAN": -3.07, "HSE06": -2.98, "DD-PBE0": -3.29, "HISS": -3.61, "HSE06, relaxed": -3.02}, "its_sum_with_the_neutral_vacancy's_eV": {"r²SCAN": 0.95, "HSE06": 0.76, "DD-PBE0": 0.47, "HISS": 0.6, "HSE06, relaxed": 0.71}, "that_sum_over_the_searched_form_at_−1_eV": {"r²SCAN": -2.14, "HSE06": -2.25, "DD-PBE0": -2.26, "HISS": -2.47, "HSE06, relaxed": -2.24}, "level_(+1/−1)_with_that_sum,_from_the_conduction_edge_eV": {"r²SCAN": 0.99, "HSE06": 0.79, "DD-PBE0": 0.5, "HISS": 0.49, "HSE06, relaxed": 0.75}}, "notes": ["At charge −1, in r²SCAN, the highest filled level lies over the conduction edge or within 0.3 eV of it, so in a larger cell the band may take its electrons.", "In r²SCAN, HSE06, DD-PBE0, HISS and relaxed HSE06 it's a shallow donor here, unless the ion can leave its site behind, and this form at −1 is at most metastable."], "note_on_the_runs": "A run of rough relaxations has up to four, with the time of all and the steps of the longest.", "run_times": ["rough r²SCAN relaxations of a search, in our DFT code, 27 runs (177 atoms): 63 to 1,525 s each on 4 vCPUs (AMD EPYC, Intel Xeon).", "relaxations with a learned potential, and not DFT (177 atoms): 6 s on one shared H100.", "r²SCAN relaxation and single point, in our DFT code, 3 runs (177 atoms): 193 to 1,041 s each on 8 vCPUs (AMD EPYC, Intel Xeon).", "single points in HSE06, DD-PBE0, HISS, with the search for lower states, in our DFT code, 2 runs (177 atoms): 54 to 56 s each on one H100.", "HSE06 relaxation and single point, in our DFT code, 2 runs (177 atoms): 26 to 38 s each on one H100.", "r²SCAN force constants by finite differences, in our DFT code, 3 runs (177 atoms): 214 to 319 s each on 8 vCPUs (AMD EPYC, Intel Xeon).", "the molecule F₂ in each method, with its modes, in our DFT code (2 atoms): 194 s on 8 vCPUs (AMD EPYC 9755).", "the molecule O₂ in each method, in our DFT code (2 atoms): 82 s on one H200.", "rough r²SCAN relaxations of a search, in our DFT code (177 atoms): 66 s on 8 vCPUs (AMD EPYC).", "r²SCAN relaxation and single point, in our DFT code (177 atoms): 14 s on one H200.", "single points in HSE06, DD-PBE0, HISS, with the search for lower states, in our DFT code (177 atoms): 46 s on one H200.", "HSE06 relaxation and single point, in our DFT code (177 atoms): 21 s on one H200.", "single points in r²SCAN, HSE06, DD-PBE0, HISS, with the search for lower states, in our DFT code (177 atoms): 138 s on one H200.", "single points in HSE06, with the search for lower states, in our DFT code (177 atoms): 45 s on one H200."]}